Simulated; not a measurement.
{"formula": "Cu2Au8Al", "space_group": "C2/m", "property": "optical response and colour of a metal", "method": {"name": "r²SCAN", "program": "dft", "known_error": "In our tests on 21 metals, its reflectance near 633 nm missed the measured one by 4 percentage points in the median, but by 19 to 28 in copper, TiN and AuAl₂, and in an earlier test by 38 in VN."}, "notes": ["The spectrum is that of independent particles, without local fields or spin–orbit coupling. The free electrons' damping isn't calculated, but taken as 0.1 eV. The transitions between bands are smeared by 0.1 eV, and their lifetimes, which would smooth peaks and dips, are left out.", "A reflectance is a flat surface's at normal incidence, and the colour is that of its mirror reflection in daylight. They and ε are means over polarisations. The film is free-standing and has that mean ε, and the sunlight is AM1.5G. The sphere is far smaller than the wavelength, and a value for a range is a mean over photon energy.", "r²SCAN puts the filled d bands of Au too high, so any transitions from them begin too low, in a true metal by some tenths of an eV.", "The lowest plasmon is taken as the first energy at which ε₁ rises through zero with an ε₂ under 2, or under 5 if that zero is sharp."], "structure": {"cell": {"a": 14.035, "b": 4.173, "c": 6.456, "beta": 109.28}, "sites": [["Cu", "4i", 0.2803, 0, 0.3589], ["Au", "4i", 0.1017, 0, 0.4502], ["Au", "4i", 0.1765, 0, 0.9244], ["Au", "4i", 0.3511, 0, 0.7952], ["Au", "4i", 0.4571, 0, 0.2675], ["Al", "2a", 0, 0, 0]], "relaxed_in": "r²SCAN", "starting_structure": "a calculated one from the Alexandria database"}, "values": {"unscreened_plasma_energy_of_free_electrons_eV": 7.28, "least_unscreened_plasma_energy_over_polarisations_eV": 6.93, "polarisation_of_plasmon_and_onset": "in the direction in which the crystal conducts best", "lowest_plasmon_eV": null, "interband_onset_eV": null, "reflectance_percent": {"450 nm": 48, "550 nm": 64, "633 nm": 78, "650 nm": 80}, "permittivity_at_633_nm": {"ε1": -12, "ε2": 6.7}, "interband_ε2": {"0.5 eV": 94, "0.75 eV": 51, "1 eV": 24, "1.25 eV": 13, "1.5 eV": 7.8, "2 eV": 6.1, "3 eV": 8.3, "5 eV": 5.0}, "plasmonic_quality_−ε1/ε2_at_633_nm": 1.8, "colour_CIELAB": {"L*": 84, "a*": 5, "b*": 16, "C*": 16}, "sunlight_absorbed_by_an_opaque_piece_percent": 23, "daylight_through_a_10_nm_film_percent": 45, "width_of_hyperbolic_range_eV": 0.0, "absorption_of_a_small_sphere_in_water_um2_per_um3": {"400 to 700 nm": 28, "700 to 1350 nm": 1.7}, "mean_interband_ε2_from_800_to_2500_nm": 32}, "ground_state": {"method": "r²SCAN", "program": "dft", "energy_above_hull_meV_per_atom": 30, "magnetic_order": "none"}, "notes_on_the_results": {"notes": ["The free electrons' plasma energy is 7.28 eV (7.7 along b, 7.2 at 8° from a and 6.9 nearly perpendicular to the ab plane). The plasmon is given for light polarised in the direction in which the crystal conducts best. That polarisation's ε₁ first rises through zero at 5.48 eV, but with an ε₂ of 4.8 that is too damped to count as a plasmon. With such a loss a zero counts only if its width is under a fifth of its energy, and this one's width is more than that energy. That polarisation has no plasmon up to 22 eV.", "Up to 8 eV, the mean ε₂ of the transitions between bands has a local peak of 8.3 at 3.1 eV. For light polarised in the direction in which the crystal conducts best, the ε₂ of the transitions between bands is already over 1 at 0.3 eV, the lowest energy that is looked at, so no onset is given.", "The absorption of a small sphere of it in water has no strong, clear peak between 0.5 and 5 eV, but rises to 78 μm² per μm³ by 5 eV. The sphere's plasmon needs ε₁ near −3.5 and a small ε₂.", "From 5.41 eV to 5.55 eV, ε₁ is negative for one polarisation and positive for another. But to count as hyperbolic it has to be larger in size than ε₂ in both, and no such range is 0.05 eV wide. Within that stretch it comes nearest at 5.49 eV, where ε is −0.09 + 4.6i at 31° from a and 0.10 + 4.6i at 12° from c."]}, "run_times": {"this_property": ["r²SCAN single point with independent-particle optics (11 atoms, 384 k-points, 153 bands, k·p interpolation between the k-points): 60 s on 16 vCPUs (AMD EPYC)."]}}